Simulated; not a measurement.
{"formula": "LaTiNbO6", "space_group": "Pna2_1", "property": "spin–orbit splittings at the band edges", "method": {"name": "r²SCAN with spin–orbit coupling", "program": "dft", "known_error": "In our tests on 11 semiconductors with no atom heavier than tellurium, r²SCAN's split-off energies were typically 5% under the measured ones (in Carrier and Wei, arXiv:cond-mat/0403409), while its gaps are usually too narrow, and its spin splittings have had only one test against measurement (Sakano et al., arXiv:1205.3005)."}, "notes": ["The bands, and so the gap, were made self-consistent with spin–orbit coupling, with no atom moved.", "Coordinates of k are in the reciprocal axes of the conventional cell.", "The remaining notes are on the crystal's structure and ground state.", "In a wide-gap oxide of Ti, V, Nb, Ta, Mo or W, the gap in r²SCAN is typically 0 to 15% below the measured edge of absorption, by our tests."], "structure": {"cell": {"a": 10.986, "b": 5.453, "c": 7.567}, "sites": [["La", "4a", 0.0407, 0.0421, 0], ["Ti", "4a", 0.141, 0.5328, 0.2619], ["Nb", "4a", 0.1476, 0.5346, 0.7484], ["O", "4a", 0.0267, 0.2734, 0.7136], ["O", "4a", 0.0275, 0.2716, 0.2847], ["O", "4a", 0.1244, 0.6482, 0.4966], ["O", "4a", 0.1442, 0.4599, -0.0014], ["O", "4a", 0.2091, 0.8662, 0.194], ["O", "4a", 0.212, 0.8715, 0.8015]], "relaxed_in": "r²SCAN", "starting_structure": "a calculated one from the Materials Project"}, "values": {"r²SCAN_gap_without_the_coupling_eV": 3.37, "r²SCAN_gap_with_the_coupling_eV": 3.36, "valence_top_at": "near k = (0, 0.12, 0)", "conduction_bottom_at": "Γ", "valence_spin_splitting_meV": 5, "conduction_spin_splitting_meV": 0, "conduction_spin_splitting_coefficient_α_eV_Å": "under 0.05"}, "ground_state": {"method": "r²SCAN", "program": "dft", "energy_above_hull_meV_per_atom": 0, "magnetic_order": "none"}, "notes_on_the_results": {"notes": ["Without the coupling, neither edge is a threefold level that lies clear of the other bands, so no split-off energy is given.", "Spins at the valence edge: the band's two branches lie 5.1 meV apart. The edge lies 0.144 Å⁻¹ from Γ, where time reversal makes them meet, and 19 meV higher than the band there. That is more than the splitting, so the edge has been moved by something else, and no linear coefficient describes it.", "Spins at the conduction edge: the band's two branches lie within 1 meV of each other. Near Γ they have no splitting that is linear in k, or one with a coefficient under 0.05 eV Å. The fit gives about 0.018, which is too small to be resolved here."]}, "run_times": {"this_property": ["r²SCAN+SOC single point with band energies (36 atoms, 24 k-points, with a search for the band edges over many further k-points): 3.0 min on 16 vCPUs (AMD EPYC)."]}}